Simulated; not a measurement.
{"formula": "Li3NpPu2Te6", "space_group": "C2/m", "property": "Bader charges", "method": {"name": "r²SCAN+rVV10, with Bader's analysis of the density", "program": "our DFT code", "known_error": "In our tests on over 100 crystals, our DFT code's and VASP's mean charges of an element differed by 0.01 e in the median, and by about 0.3 e at most, in perchlorates, where our DFT code's match a calculation with all the electrons."}, "notes": ["A Bader charge is not an oxidation state: in a salt it's usually smaller, and in an alloy it also counts how the atoms share the space.", "Our own script averages the atoms' charges, and gives any maximum of the density on a bond between two like atoms of a non-metal or metalloid to those atoms.", "The values leave out spin–orbit coupling.", "The remaining notes are on the crystal's structure and ground state.", "A partly filled 5f shell has several states in r²SCAN, and a calculation can end in one that is up to 0.1 eV per atom above the lowest, with another gap and another ranking of the magnetic orders.", "The ground state's moments on neptunium and plutonium are the spins alone, without the orbital moments that spin–orbit coupling brings. The real moments on neptunium and plutonium, and their order, may be quite different, or they may vanish.", "r²SCAN+rVV10 can choose the wrong magnetic order, or give one to a crystal that really has none."], "caution": "The crystal's structure or ground state is in some doubt; see the notes after the results.", "structure": {"cell": {"a": 7.691, "b": 13.266, "c": 7.446, "beta": 109.97}, "sites": [["Li", "2a", 0, 0, 0], ["Li", "4g", 0, 0.3337, 0], ["Np", "2d", 0, 0.5, 0.5], ["Pu", "4h", 0, 0.1668, 0.5], ["Te", "4i", 0.2514, 0, 0.7585], ["Te", "8j", 0.2475, 0.1668, 0.2402]], "relaxed_in": "r²SCAN+rVV10", "starting_structure": "a calculated one from the Alexandria database"}, "values": {"mean_charges_e": {"Li": 0.91, "Np": 1.66, "Pu": 1.59, "Te": -1.26}, "mean_basin_volumes_Å3": {"Li": 4.4, "Np": 23.4, "Pu": 23.0, "Te": 45.7}}, "ground_state": {"method": "r²SCAN+rVV10", "program": "our DFT code", "energy_above_hull_meV_per_atom": 7, "magnetic_order": "ferromagnetic", "kind_of_order_is_decided_in_this_method": false}, "notes_on_the_results": {"notes": ["The remaining notes are on the crystal's structure and ground state.", "The magnetic order is undecided, since an order that lay near or below parallel spins in rougher runs has no final run on this structure.", "In r²SCAN+rVV10, a gap as narrow as this crystal's is often half the real one, or less."]}, "run_times": {"this_property": ["Our DFT code, r²SCAN+rVV10 single point with Bader charges, with its SCF unconverged (24 atoms, 80 k-points, spin-polarised): 17 min on 16 vCPUs (Intel Xeon).", "Our DFT code, r²SCAN+rVV10 single point with Bader charges (24 atoms, 80 k-points, spin-polarised): 39 min on 32 vCPUs (Intel Xeon).", "Together these used 26 vCPU-hours."]}}